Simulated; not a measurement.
{"formula": "Y3Mg3RhIrCu", "space_group": "P-6", "property": "optical response and colour of a metal", "method": {"name": "r²SCAN", "program": "dft", "known_error": "In our tests on 21 metals, its reflectance near 633 nm missed the measured one by 4 percentage points in the median, but by 19 to 28 in copper, TiN and AuAl₂, and in an earlier test by 38 in VN."}, "notes": ["The spectrum is that of independent particles, without local fields or spin–orbit coupling. The free electrons' damping isn't calculated, but taken as 0.1 eV. The transitions between bands are smeared by 0.1 eV, and their lifetimes, which would smooth peaks and dips, are left out.", "A reflectance is a flat surface's at normal incidence, and the colour is that of its mirror reflection in daylight. They and ε are means over polarisations. The film is free-standing and has that mean ε, and the sunlight is AM1.5G. The sphere is far smaller than the wavelength, and a value for a range is a mean over photon energy.", "The lowest plasmon is taken as the first energy at which ε₁ rises through zero with an ε₂ under 2, or under 5 if that zero is sharp. The strongest peak of energy loss can lie far higher. Over 8 eV ε₁ often grazes zero, so the plasmon can be many eV wide, and another zero could have counted. Its energy hasn't been tested against measurement."], "structure": {"cell": {"a": 7.344, "c": 3.983}, "sites": [["Y", "3j", 0.0856, 0.3367, 0], ["Mg", "3k", 0.4218, 0.3333, 0.5], ["Rh", "1b", 0, 0, 0.5], ["Ir", "1d", "1/3", "2/3", 0.5], ["Cu", "1e", "2/3", "1/3", 0]], "relaxed_in": "r²SCAN", "starting_structure": "a calculated one from the Open Quantum Materials Database"}, "values": {"unscreened_plasma_energy_of_free_electrons_eV": 3.3, "least_unscreened_plasma_energy_over_polarisations_eV": 2.74, "polarisation_of_plasmon_and_onset": "along c", "lowest_plasmon_eV": 12.44, "interband_onset_eV": null, "reflectance_percent": {"450 nm": 58, "550 nm": 60, "633 nm": 58, "650 nm": 59}, "permittivity_at_633_nm": {"ε1": -4.4, "ε2": 19}, "interband_ε2": {"0.5 eV": 90, "0.75 eV": 50, "1 eV": 40, "1.25 eV": 38, "1.5 eV": 24, "2 eV": 19, "3 eV": 10, "5 eV": 4.5}, "plasmonic_quality_−ε1/ε2_at_633_nm": 0.24, "colour_CIELAB": {"L*": 81, "a*": -1, "b*": 1, "C*": 2}, "sunlight_absorbed_by_an_opaque_piece_percent": 36, "daylight_through_a_10_nm_film_percent": 24, "width_of_hyperbolic_range_eV": 0.0, "absorption_of_a_small_sphere_in_water_um2_per_um3": {"400 to 700 nm": 17, "700 to 1350 nm": 4.9}, "mean_interband_ε2_from_800_to_2500_nm": 44}, "ground_state": {"method": "r²SCAN", "program": "dft", "energy_above_hull_meV_per_atom": 0, "magnetic_order": "none"}, "notes_on_the_results": {"notes": ["The DFT code found the electrons' ground state again for the spectrum, with its own PAW datasets, at the structure that an earlier build had relaxed. The spectrum's ε₁ includes, at each photon energy, the part from the empty bands above those that are summed, and from the atoms' cores where their datasets allow that.", "The free electrons' plasma energy is 3.30 eV (2.7 across c and 4.2 along c). The plasmon is given for light polarised along c, where the crystal conducts best. With the transitions between bands, the lowest plasmon lies at 12.44 eV, where that polarisation's ε₁ rises through zero and ε₂, with the free electrons' part, is 0.85.", "For light polarised along c, the ε₂ of the transitions between bands is already over 1 at 0.3 eV, the lowest energy that is looked at, so no onset is given. A clear window, in which it stays under 1 just above the plasmon, is looked for only where the plasmon lies under 5 eV.", "At 633 nm, depending on the polarisation, it reflects 59% across c and 56% along c, a contrast of 2 points by the unrounded values.", "The absorption of a small sphere of it in water has no strong, clear peak between 0.5 and 5 eV, but rises to 115 μm² per μm³ by 5 eV. The sphere's plasmon needs ε₁ near −3.5 and a small ε₂.", "ε₁ only grazes zero at the plasmon of 12.44 eV, so a small change in ε₁ would remove that crossing. At energies just above the plasmon it stays under 0.03, and it turns negative again at 12.66 eV. Its widest positive stretch after that is from 12.85 eV to the spectrum's end, at 24.00 eV."]}, "run_times": {"this_property": ["r²SCAN single point with independent-particle optics (9 atoms, 396 k-points, 81 empty bands, k·p interpolation between the k-points): 46 s on 16 vCPUs (Intel Xeon)."]}}